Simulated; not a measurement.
{"formula": "Na5ReO6", "space_group": "C2/m", "property": "spin–orbit splittings at the band edges", "method": {"name": "r²SCAN with spin–orbit coupling", "program": "dft", "known_error": "In our tests on 11 semiconductors with no atom heavier than tellurium, r²SCAN's split-off energies were typically 5% under the measured ones (in Carrier and Wei, arXiv:cond-mat/0403409), while its gaps are usually too narrow, and its spin splittings have had only one test against measurement (Sakano et al., arXiv:1205.3005)."}, "notes": ["The bands, and so the gap, were made self-consistent with spin–orbit coupling, with no atom moved.", "The crystal has an inversion, which with time reversal keeps every level twofold, so no band's spins are split.", "Coordinates of k are in the reciprocal axes of the conventional cell.", "The remaining notes are on the crystal's structure and ground state.", "The gap in r²SCAN is typically 20 to 30% too narrow, by our tests."], "structure": {"cell": {"a": 5.639, "b": 9.668, "c": 5.564, "beta": 110.62}, "sites": [["Na", "2a", 0, 0, 0], ["Na", "4g", 0, 0.3271, 0], ["Na", "4h", 0, 0.1662, 0.5], ["Re", "2d", 0, 0.5, 0.5], ["O", "4i", 0.2968, 0, 0.7045], ["O", "8j", 0.2088, 0.3613, 0.7136]], "relaxed_in": "r²SCAN", "starting_structure": "a calculated one from the Materials Project"}, "values": {"r²SCAN_gap_without_the_coupling_eV": 2.73, "r²SCAN_gap_with_the_coupling_eV": 2.64, "valence_top_at": "near k = (0.5, 0.67, −0.42)", "conduction_bottom_at": "zone-boundary point k = (0.5, 0.5, −0.5)", "valence_spin_splitting_meV": 0, "valence_spin_splitting_coefficient_α_eV_Å": 0, "conduction_spin_splitting_meV": 0, "conduction_spin_splitting_coefficient_α_eV_Å": 0}, "ground_state": {"method": "r²SCAN", "program": "dft", "energy_above_hull_meV_per_atom": 0, "magnetic_order": "none"}, "notes_on_the_results": {"notes": ["Without the coupling, the valence edge at the zone-boundary point k = (0.5, 0.5, −0.5) has three levels within 141 meV. With it, the second pair of levels there lies 53 meV lower than the first, and the third 143 meV lower. The closest fit to one threefold level has a split-off energy of 18 meV. That doesn't count as a value, since unrelated levels can fit so small an energy by chance.", "Without the coupling, the conduction edge isn't a threefold level that lies clear of the other bands, so it gets no split-off energy."]}, "run_times": {"this_property": ["r²SCAN+SOC single point with band energies (12 atoms, 4×4×4 k-mesh, with a search for the band edges over many further k-points): 8 s on 16 vCPUs (AMD EPYC)."]}}